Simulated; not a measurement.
{"property": "hyperfine couplings of a paramagnetic defect, as ESR and ENDOR would see them", "host": "rock-salt MgO", "formula": "MgO", "defect": "B on a site of Mg next to B on a site of Mg", "symbol": "B_Mg–B_Mg", "charge": -1, "spin_S": "1/2", "method": "Every coupling is calculated by DFT, and not measured, in the plane-wave PAW program VASP 6.6.1 (a patched build), with the tensors as in Szász, Hornos, Marsman and Gali (Phys. Rev. B 88, 075202). Each is under its method's name: the screened hybrid HSE06; DD-PBE0, an unscreened hybrid with a share of 1/ε∞ = 0.333 of exact exchange (with ε∞ from r²SCAN in our DFT code); the meta-GGA r²SCAN; or the GGA PBEsol. With less exact exchange a trapped carrier tends to spread further. The cell has 160 sites, on r²SCAN's lattice from our DFT code, with the Γ point alone, a cutoff of 405 eV and the PAW files B, Mg_pv and O. The starting structure and the spin came from an earlier search over sites, shapes and spins, in r²SCAN and HSE06 in our DFT code. HSE06 relaxed it at that spin, aiming at forces under 0.05 eV/Å. Each method was then made self-consistent at that one structure and spin, from HSE06's orbitals. The contact term includes VASP's perturbative term for the core's polarisation at B and O, which VASP finds with a GGA's potential in every method. It leaves out the frozen core's polarisation at Mg. The calculation is scalar-relativistic, with no spin–orbit coupling, and so has no g shift and no orbital term. It has no vibrations either. Nuclear spins, moments and abundances are from EasySpin's table, after Stone (IAEA INDC(NDS)-0658 and 0650).", "lab_check": "For nuclei other than transition-metal guests' own, the method passed its check against 73 measured couplings of 45 centres: HSE06's median error in a coupling's size was 7%, with 65 within 30%. DD-PBE0's was 7%, r²SCAN's 10% and PBEsol's 19%. HSE06's median error in 16 measured quadrupole couplings' sizes was 8%, and 58 of 71 centres had the point group of their source's model. Signs weren't checked, and many of the measured values were read from abstracts or from others' tables. Another 8 measured centres have no finished calculation.", "known_error": "In tests in HSE06 on a few centres, the largest coupling of the atom with the most spin changed by up to 7% in a cell twice as large (5 centres, in SiC, AlN, Si₃N₄ and HfO₂), by up to 3% with a higher cutoff and finer grids (9 centres), and by under 1% when relaxed further (10). In the first two of those tests, weaker couplings changed by up to 11% and 6%. All of those were at the Γ point. For five more centres in smaller cells of InGaZnO₄, In₂O₃ and ZnO, three of them at a mean-value point, the higher cutoff and finer grids changed none by over 4%. In narrower gaps the spin reaches further, and the errors are larger: for Se⁺ in Si, in PBEsol, 512 sites on a mesh changed the nearest Si's coupling by about 20%, and a weaker one by over a factor of two. Each PAW file was tested on a few small radicals or free ions, against all-electron X2C in PySCF in the same functional, with the coupling's operator by our own code. Each isotope below has VASP's error in a for the worst test with s-like spin, and for the worst with pure p or d spin, whose a comes from polarisation alone, where there was such a test. Those errors are percentages of the all-electron HSE06 value, and a positive one lies on the side away from zero. With p or d spin, much of r²SCAN's and PBEsol's difference from HSE06 in a is this error in the core's treatment, so b and the atoms' spins compare the functionals more fairly. The field gradients weren't tested in that way. Quadrupole couplings of B, Zn, Ga, Ge and In may be somewhat off. Searching 61 defects again, with three times the random moves, found a lower state at 7 of their 183 stable charges (4%).", "definitions": "Couplings are for H = S·A·I, with the state's whole spin S, and include the sign of the isotope's magnetic moment. The isotropic part a is the contact term. The axial part b is half of the dipolar principal value of largest size, so an axial tensor has a + 2b along its axis and a − b across it. At g = 2, 28.0 MHz splits a line by 1 mT. Vzz is the electric field gradient's principal value of largest size, and η is |Vxx − Vyy|/|Vzz|. In the methods other than HSE06, b and Vzz are from the principal values whose axes lie nearest to HSE06's. An atom's spin is the net spin, in electrons, of all the space that is nearer to it than to any other atom, so a vacancy's is shared among its neighbours. The parts by angular momentum are those within its PAW sphere, which misses much of a diffuse orbital and can take in some of a neighbour's. Places are in Å from the defect's middle. They and the axes are in the Cartesian frame of the primitive cell below. A small v is a vacancy.", "structure_in_HSE06": {"in_words": "One B lies 0.78 Å from a 6-fold site of Mg, with 2 O at 1.44 to 1.50 Å, 1 B at 1.55 Å and 1 Mg at 2.39 Å. One B lies 0.78 Å from a 6-fold site of Mg, with 2 O at 1.44 to 1.50 Å, 1 B at 1.55 Å and 1 Mg at 2.39 Å. A 6-fold site of Mg is empty, 3.08 Å from the B and 3.08 Å from the B. Those two atoms are 1.55 Å apart.", "atoms_as_element_x_y_z_spin": ["B 0.15 1.25 0.00 0.32", "B 1.25 0.15 0.00 0.32", "O 1.00 -1.27 0.00 0.04", "O -1.27 1.00 0.00 0.04", "O 0.56 2.70 0.00 0.03", "O 2.70 0.56 0.00 0.03", "O -1.38 -3.62 -0.01 0.00", "O -3.62 -1.37 -0.01 0.00", "O -1.38 -1.38 -2.24 0.00", "O -1.38 -1.38 2.24 0.00", "Mg 2.95 -1.52 0.00 0.00", "Mg -1.53 2.95 0.00 0.00", "O 0.70 0.70 2.42 0.08", "O 0.70 0.70 -2.42 0.08", "Mg 0.65 -1.34 -2.13 0.00", "Mg -1.34 0.65 -2.13 0.00", "Mg 0.65 -1.34 2.13 0.00", "Mg -1.34 0.65 2.13 0.00", "Mg 2.74 0.68 2.19 0.00", "Mg 2.74 0.67 -2.19 0.00", "Mg 0.67 2.74 2.19 0.00", "Mg 0.68 2.74 -2.19 0.00", "Mg -1.39 -3.42 2.03 0.00", "Mg -3.42 -1.39 2.03 0.00", "Mg -3.43 -3.43 -0.01 0.00", "Mg -1.40 -3.43 -2.04 0.00"]}, "spin_on_all_atoms_by_element": {"HSE06": {"B": 0.64, "Mg": 0.04, "O": 0.32}, "DD-PBE0": {"B": 0.65, "Mg": 0.04, "O": 0.32}, "r²SCAN": {"B": 0.64, "Mg": 0.04, "O": 0.32}, "PBEsol": {"B": 0.6, "Mg": 0.06, "O": 0.34}}, "isotopes": {"¹¹B": {"I": "3/2", "γ/2π_MHz/T": 13.663, "Q_barn": 0.04059, "natural_abundance_percent": 80.1, "tests_on_radicals": {"with s-like spin": {"all_electron_a_in_HSE06_MHz": 375, "VASP's_error_percent": {"HSE06": 1, "r²SCAN": 2, "PBEsol": 4}}, "with pure p spin": {"all_electron_a_in_HSE06_MHz": -22.0, "VASP's_error_percent": {"HSE06": 99, "r²SCAN": -81, "PBEsol": 5}}, "VASP's_error_in_b_in_HSE06_percent": 2}}, "¹⁷O": {"I": "5/2", "γ/2π_MHz/T": -5.774, "Q_barn": -0.0256, "natural_abundance_percent": 0.038, "tests_on_radicals": {"with s-like spin": {"all_electron_a_in_HSE06_MHz": -275, "VASP's_error_percent": {"HSE06": 3, "r²SCAN": 15, "PBEsol": 6}}, "with pure p spin": {"all_electron_a_in_HSE06_MHz": -58.8, "VASP's_error_percent": {"HSE06": 5, "r²SCAN": 69, "PBEsol": 19}}, "VASP's_error_in_b_in_HSE06_percent": 2}}, "²⁵Mg": {"I": "5/2", "γ/2π_MHz/T": -2.608, "Q_barn": 0.199, "natural_abundance_percent": 10.0, "tests_on_radicals": {"with s-like spin": {"all_electron_a_in_HSE06_MHz": -177, "VASP's_error_percent": {"HSE06": 0, "r²SCAN": -6, "PBEsol": 0}}, "VASP's_error_in_b_in_HSE06_percent": 1}}}, "about_the_shells": "No symmetry was imposed on the runs. The approximate point group has those of the crystal's operations that keep the nearby atoms within 0.07 Å (0.2 Å in a flexible network, if its bonds match), and the main spins and their couplings within 15%, in HSE06 or on a mesh if one was run. Spins and tensors are averaged over it, since the supercell and its k-point often have less symmetry than the defect. Where they split like nuclei by more than that, the group found is too low. A shell is the nuclei of one element that lie about as far from the defect's middle and whose principal values match within about 5% of the largest, by symmetry or by chance. Its values are their mean, and its place, neighbours and axis are those of one of them. Only the defect's own atoms, those with the most spin and the most strongly coupled are given, and none that lies nearly as close to the defect's image in the next cell. The values are for one frozen structure, whose spin can be gathered on fewer atoms than ESR finds. A real centre that hops or tunnels between like distortions shows their average, and one on another of the host's sites may differ.", "approximate_point_group": "C2v", "shells": [{"nucleus": "¹¹B", "count": 2, "role": "the defect's own and the one with the most spin in HSE06", "place_Å": "0.15 1.25 0.00", "neighbours": "2 O at 1.44 to 1.50 Å, 1 B at 1.55 Å and 1 Mg at 2.39 Å", "spin_on_each_atom": {"HSE06": 0.319, "DD-PBE0": 0.323, "r²SCAN": 0.321, "PBEsol": 0.301}, "spin_in_its_sphere_in_HSE06": {"s": 0.009, "p": 0.192}, "isotropic_a_MHz": {"HSE06": 0.37, "DD-PBE0": 0.18, "r²SCAN": 23.7, "PBEsol": -0.26}, "core's_part_of_a_in_HSE06_MHz": -38.4, "axial_b_MHz": {"HSE06": 26.9, "DD-PBE0": 27.1, "r²SCAN": 28.5, "PBEsol": 25.2}, "principal_values_in_HSE06_MHz": [54.2, -27.6, -25.5], "axis_of_b_in_HSE06": "0.00 0.00 1.00", "quadrupole_coupling_eQVzz/h_MHz": {"HSE06": -2.55, "DD-PBE0": -2.59, "r²SCAN": -2.5, "PBEsol": -2.41}, "η_in_HSE06": 0.12}, {"nucleus": "¹⁷O", "count": 2, "place_Å": "0.70 0.70 -2.42", "from_the_nearest_atom_with_the_most_spin_Å": 2.54, "neighbours": "5 Mg at 1.91 to 2.06 Å", "spin_on_each_atom": {"HSE06": 0.081, "DD-PBE0": 0.081, "r²SCAN": 0.084, "PBEsol": 0.086}, "spin_in_its_sphere_in_HSE06": {"s": 0.011, "p": 0.056}, "isotropic_a_MHz": {"HSE06": -103, "DD-PBE0": -105, "r²SCAN": -107, "PBEsol": -98.4}, "core's_part_of_a_in_HSE06_MHz": 8.23, "axial_b_MHz": {"HSE06": -12.2, "DD-PBE0": -12.2, "r²SCAN": -12.8, "PBEsol": -12.4}, "principal_values_in_HSE06_MHz": [-127, -91.3, -90.2], "axis_of_b_in_HSE06": "0.01 0.01 1.00", "quadrupole_coupling_eQVzz/h_MHz": {"HSE06": 2.24, "DD-PBE0": 2.29, "r²SCAN": 2.21, "PBEsol": 2.01}, "η_in_HSE06": 0.35}, {"nucleus": "¹⁷O", "count": 2, "place_Å": "1.00 -1.27 0.00", "from_the_nearest_atom_with_the_most_spin_Å": 1.44, "neighbours": "1 B at 1.44 Å and 4 Mg at 1.97 to 2.23 Å", "spin_on_each_atom": {"HSE06": 0.038, "DD-PBE0": 0.038, "r²SCAN": 0.036, "PBEsol": 0.04}, "spin_in_its_sphere_in_HSE06": {"p": 0.024}, "isotropic_a_MHz": {"HSE06": -3.02, "DD-PBE0": -3.73, "r²SCAN": -8.28, "PBEsol": 0.36}, "core's_part_of_a_in_HSE06_MHz": 4.7, "axial_b_MHz": {"HSE06": -7.28, "DD-PBE0": -7.35, "r²SCAN": -6.89, "PBEsol": -7.1}, "principal_values_in_HSE06_MHz": [-17.6, 4.68, 3.84], "axis_of_b_in_HSE06": "0.00 0.00 1.00", "quadrupole_coupling_eQVzz/h_MHz": {"HSE06": -4.44, "DD-PBE0": -4.49, "r²SCAN": -4.39, "PBEsol": -4.15}, "η_in_HSE06": 0.82}, {"nucleus": "¹⁷O", "count": 2, "place_Å": "2.70 0.56 0.00", "from_the_nearest_atom_with_the_most_spin_Å": 1.5, "neighbours": "1 B at 1.50 Å and 5 Mg at 2.10 to 2.24 Å", "spin_on_each_atom": {"HSE06": 0.034, "DD-PBE0": 0.033, "r²SCAN": 0.032, "PBEsol": 0.035}, "spin_in_its_sphere_in_HSE06": {"p": 0.019}, "isotropic_a_MHz": {"HSE06": -2.67, "DD-PBE0": -3.28, "r²SCAN": -7.82, "PBEsol": 0.47}, "core's_part_of_a_in_HSE06_MHz": 3.88, "axial_b_MHz": {"HSE06": -6.17, "DD-PBE0": -6.24, "r²SCAN": -5.85, "PBEsol": -6.0}, "principal_values_in_HSE06_MHz": [-15.0, 4.01, 2.99], "axis_of_b_in_HSE06": "0.00 0.00 1.00", "quadrupole_coupling_eQVzz/h_MHz": {"HSE06": -3.84, "DD-PBE0": -3.88, "r²SCAN": -3.79, "PBEsol": -3.61}, "η_in_HSE06": 0.34}, {"nucleus": "²⁵Mg", "count": 2, "place_Å": "0.69 0.69 -4.33", "from_the_nearest_atom_with_the_most_spin_Å": 4.4, "neighbours": "6 O at 1.91 to 2.14 Å", "spin_on_each_atom": {"HSE06": 0.007, "DD-PBE0": 0.006, "r²SCAN": 0.007, "PBEsol": 0.008}, "spin_in_its_sphere_in_HSE06": {"s": 0.002, "p": 0.002, "d": 0.001}, "isotropic_a_MHz": {"HSE06": -5.25, "DD-PBE0": -4.92, "r²SCAN": -5.56, "PBEsol": -6.68}, "axial_b_MHz": {"HSE06": -0.4, "DD-PBE0": -0.38, "r²SCAN": -0.43, "PBEsol": -0.43}, "principal_values_in_HSE06_MHz": [-6.04, -4.86, -4.85], "axis_of_b_in_HSE06": "0.01 0.01 1.00", "quadrupole_coupling_eQVzz/h_MHz": {"HSE06": -14.5, "DD-PBE0": -14.5, "r²SCAN": -14.7, "PBEsol": -13.6}, "η_in_HSE06": 0.02}, {"nucleus": "²⁵Mg", "count": 4, "place_Å": "0.65 -1.34 2.13", "from_the_nearest_atom_with_the_most_spin_Å": 2.67, "neighbours": "6 O at 2.03 to 2.18 Å", "spin_on_each_atom": {"HSE06": 0.003, "DD-PBE0": 0.002, "r²SCAN": 0.002, "PBEsol": 0.004}, "isotropic_a_MHz": {"HSE06": 0.97, "DD-PBE0": 1.04, "r²SCAN": 1.01, "PBEsol": 0.6}, "axial_b_MHz": {"HSE06": 0.11, "DD-PBE0": 0.1, "r²SCAN": 0.1, "PBEsol": 0.12}, "principal_values_in_HSE06_MHz": [1.18, 0.95, 0.76], "quadrupole_coupling_eQVzz/h_MHz": {"HSE06": 5.73, "DD-PBE0": 5.72, "r²SCAN": 5.8, "PBEsol": 5.4}, "η_in_HSE06": 0.05}, {"nucleus": "²⁵Mg", "count": 4, "place_Å": "2.74 0.67 -2.19", "from_the_nearest_atom_with_the_most_spin_Å": 2.7, "neighbours": "6 O at 2.05 to 2.20 Å", "spin_on_each_atom": {"HSE06": 0.003, "DD-PBE0": 0.002, "r²SCAN": 0.002, "PBEsol": 0.004}, "isotropic_a_MHz": {"HSE06": 0.93, "DD-PBE0": 0.99, "r²SCAN": 1.0, "PBEsol": 0.62}, "axial_b_MHz": {"HSE06": -0.12, "DD-PBE0": -0.12, "r²SCAN": -0.1, "PBEsol": -0.12}, "principal_values_in_HSE06_MHz": [1.13, 0.96, 0.69], "axis_of_b_in_HSE06": "0.91 0.12 -0.40", "quadrupole_coupling_eQVzz/h_MHz": {"HSE06": 4.55, "DD-PBE0": 4.56, "r²SCAN": 4.63, "PBEsol": 4.32}, "η_in_HSE06": 0.4}], "agreement_between_methods": {"about": "Each is against HSE06. The overlap is 1 − Σ|s − s′|/Σ(|s| + |s′|) over all atoms, and is 1 where their spins are the same. The counts and the mean are over the shells above that have a principal value of 5 MHz or more in HSE06, and the mean is of the changes' sizes, in the principal value whose axis lies nearest to that of HSE06's largest.", "DD-PBE0": {"overlap_of_the_atoms'_spins": 0.99, "shells_with_the_same_sign_of_a": "5 of 5", "same_strongest_shell": true, "mean_change_in_the_largest_principal_value_percent": 3}, "r²SCAN": {"overlap_of_the_atoms'_spins": 0.99, "shells_with_the_same_sign_of_a": "5 of 5", "same_strongest_shell": true, "mean_change_in_the_largest_principal_value_percent": 23}, "PBEsol": {"overlap_of_the_atoms'_spins": 0.96, "shells_with_the_same_sign_of_a": "2 of 5", "same_strongest_shell": true, "mean_change_in_the_largest_principal_value_percent": 16}}, "host_crystal": {"space_group": "Fm-3m", "primitive_cell_Å": ["2.1019 -2.1019 0.0000", "-2.1019 0.0000 -2.1019", "2.1019 2.1019 0.0000"], "supercell_matrix": [[1, 4, 5], [-1, -2, 3], [3, -2, -1]], "nearest_image_Å": 12.6}, "run_times": ["a rough start in PBEsol or PBEsol+U, an HSE06 relaxation, and the couplings in HSE06 and then in the three other methods, in VASP (160 atoms): 4,538 s on 16 vCPUs (AMD EPYC)."]}